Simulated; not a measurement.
{"formula": "BaCa2ZnSe4", "space_group": "Cmcm", "property": "electric field gradients and quadrupole couplings", "method": {"name": "r²SCAN+rVV10", "program": "dft", "known_error": "In our tests on 74 crystals, 83 quadrupole couplings of various elements lay typically 10% from the measured ones, and within 25% four times in five, though small ones can be far off."}, "notes": ["The gradients are for atoms at rest. Vzz is the tensor's principal value of largest size. A coupling is the size of eQVzz/h, for the isotope's tabulated quadrupole moment Q (Stone, IAEA, INDC(NDS)-0833, 2021). A site's number counts its element's sites in the structure's order.", "The remaining notes are on the crystal's structure and ground state.", "The gap in r²SCAN+rVV10 is typically 20 to 30% too narrow, by our tests."], "structure": {"cell": {"a": 4.196, "b": 14.193, "c": 14.485}, "sites": [["Ba", "4c", 0, 0.1139, 0.25], ["Ca", "8f", 0, 0.3706, 0.0529], ["Zn", "4c", 0, 0.8395, 0.25], ["Se", "4a", 0, 0, 0], ["Se", "4c", 0, 0.4365, 0.25], ["Se", "8f", 0, 0.265, 0.6184]], "relaxed_in": "r²SCAN+rVV10", "starting_structure": "a calculated one from the Alexandria database"}, "values": {"sites": {"Ba": {"Vzz_1e21_V_per_m2": -1.72, "asymmetry": 0.46, "isotope": "137Ba", "quadrupole_coupling_size_MHz": 9.84, "highest_NQR_line_MHz": 5.09}, "Ca": {"Vzz_1e21_V_per_m2": 1.29, "asymmetry": 0.1, "isotope": "43Ca", "quadrupole_coupling_size_MHz": 1.27, "highest_NQR_line_MHz": 0.272}, "Zn": {"Vzz_1e21_V_per_m2": -1.95, "asymmetry": 0.47, "Vzz_axis": "along c", "isotope": "67Zn", "quadrupole_coupling_size_MHz": 5.74, "highest_NQR_line_MHz": 1.66}, "Se1": {"Vzz_1e21_V_per_m2": 4.7, "asymmetry": 0.12}, "Se2": {"Vzz_1e21_V_per_m2": 15.7, "asymmetry": 0.75}, "Se3": {"Vzz_1e21_V_per_m2": 12.2, "asymmetry": 0.1}}}, "ground_state": {"method": "r²SCAN+rVV10", "program": "dft", "energy_above_hull_meV_per_atom": 35, "magnetic_order": "none"}, "run_times": {"this_property": ["r²SCAN+rVV10 single point with electric field gradients (16 atoms, 96 k-points): 17 s on 16 vCPUs (AMD EPYC)."]}}